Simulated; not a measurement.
{"formula": "Ca2SiO4", "space_group": "P2_1/m", "property": "refractive index and optical absorption", "method": {"name": "r²SCAN by independent particles, moved to HSE06's gap, without excitons, local fields, phonons or spin–orbit coupling", "program": "dft", "known_error": "In our tests on 54 crystals with direct gaps over 1.2 eV, it missed the refractive index measured below the gap by 3% on average, while Abbe numbers were about a quarter too high, and absorption near the edge was often only half the measured."}, "notes": ["The remaining notes are on the crystal's structure and ground state.", "The gap in r²SCAN is typically 20 to 30% too narrow, by our tests."], "structure": {"cell": {"a": 5.308, "b": 6.992, "c": 5.472, "beta": 115.65}, "sites": [["Ca", "2a", 0, 0, 0], ["Ca", "2e", 0.2895, 0.25, 0.649], ["Si", "2e", 0.6474, 0.25, 0.3479], ["O", "2e", 0.3046, 0.25, 0.226], ["O", "2e", 0.7629, 0.25, 0.6823], ["O", "4f", 0.2406, 0.5618, 0.7463]], "relaxed_in": "r²SCAN", "starting_structure": "a calculated one from the Alexandria database"}, "values": {"refractive_index_at_long_wavelengths": 1.7, "electronic_permittivity": 2.88, "refractive_index_at_589_nm": 1.71, "refractive_index_at_589_nm_by_polarisation": {"at 56° from c": 1.7, "along b": 1.72, "at 30° from a": 1.73}, "birefringence_at_long_wavelengths": 0.029, "birefringence_at_589_nm": 0.029, "abbe_number": 58, "onset_of_direct_absorption_at_1_per_μm_eV": 6.44, "onset_above_band_gap_eV": 0.45, "onset_of_direct_absorption_at_10_per_μm_eV": 7.39, "direct_absorption_at_589_nm_per_μm": 0, "efficiency_of_an_ideal_solar_cell_0.5_μm_thick_by_direct_absorption_percent": 0.0}, "measured": ["Measured on Ca2SiO4 (larnite): refractive index 1.715 (at 589 nm, single tabulated value).", "Measured on Ca2SiO4 (α, P63/mmc): refractive index 1.702 (at 589 nm, in the basal plane).", "Measured on Ca2SiO4 (β (larnite), P21/c): refractive index 1.715 (at 589 nm).", "Measured on Ca2SiO4 (phase not stated): refractive index 1.724 (at 589 nm, in the basal plane, uniaxial positive form).", "Measured on Ca2SiO4 (larnite, P21/c): size of the birefringence 0.023 (at 589 nm).", "Measured on Ca2SiO4 (β, P21/c): size of the birefringence 0.016."], "ground_state": {"method": "r²SCAN", "program": "dft", "energy_above_hull_meV_per_atom": 35, "magnetic_order": "none"}, "notes_on_the_results": {"notes": ["Every transition is moved up by 1.00 eV, which makes the least direct gap 5.99 eV, as in HSE06. That is also its band gap.", "The transition across r²SCAN's least direct gap, at Γ, is forbidden or nearly so: its Kane energy 2|p|²/m is under 0.01 eV. The first transition at that point whose mean Kane energy is 1 eV or more lies 0.32 eV higher.", "Direct absorption that is under 1 per μm, but can still matter in a thick piece, begins at the least direct gap of 5.99 eV.", "Some polarisation reaches 1 per μm at 6.33 eV, and at 7.28 eV all of them do, a spread of 0.95 eV. The first polarisation lies at 51° from c and the last at 32° from a, 84° apart.", "Up to 13 eV, the mean ε₂, smoothed by 0.1 eV, has peaks of 3.8 at 9.4 eV and 3.4 at 11.1 eV.", "The onsets share the error of HSE06's gap. In our tests on crystals other than halides to which it gave 4 to 6 eV, HSE06 missed 14 measured band gaps by 0.4 eV on average, nearly always too narrow, and 28 edges of absorption by as much, either way.", "The remaining notes are on the crystal's structure and ground state.", "The crystal lies 35 meV per atom above another structure of this formula, a measured one (COD 9014595) in space group Pnma."]}, "run_times": {"this_property": ["HSE06 single point with band energies (14 atoms, 32 k-points, bands at 2 k-points): 13 s on 16 vCPUs (AMD EPYC).", "r²SCAN single point with independent-particle optics, 2 runs (14 atoms, 90 k-points): 16 s (1 k-point for the optics, 47 empty bands) and 5.1 min (61 empty bands, k·p interpolation between the k-points) on 4 vCPUs (AMD EPYC).", "Together these used 25 vCPU-minutes."]}}